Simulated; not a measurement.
{"formula": "Cr2FeIrN", "space_group": "Pmm2", "property": "magnetic moments under pressure", "method": {"name": "r²SCAN, from cells of slightly less and more volume with the shape and atoms relaxed, at 0 K", "program": "dft", "known_error": "In our tests of r²SCAN on three strongly magnetic metals, the net moment's fall with pressure was within 12% of the measured one in two of them, but three times too small in YFe₂, and in 29 crystals whose d ln m/d ln V was 1 or more, another meta-GGA found no magnetic order in half, and typically differed by a factor of two in the rest."}, "notes": ["r²SCAN can give V, Cr or Mn moments that are too large, or that the real metal lacks, and may then make it far too soft. In one test, on ten metals in which a third or more of the atoms were of those elements and had at least 1 μB, three bulk moduli were 24 to 43% below the measured ones, and the rest within 18%.", "The values leave out spin–orbit coupling.", "The remaining notes are on the crystal's structure and ground state.", "A non-collinear magnetic order, of which none was calculated, may be lower.", "r²SCAN can give a metal moments that are too large, or that the real one lacks, and can choose the wrong order.", "r²SCAN puts the magnetic metals Cr, Fe and Co too low in energy beside many of their compounds, so this crystal's energy above the hull may be too high."], "caution": "The crystal's structure or ground state is in some doubt; see the notes after the results.", "structure": {"cell": {"a": 3.864, "b": 3.884, "c": 3.908}, "sites": [["Cr", "1a", 0, 0, 0], ["Cr", "1c", 0.5, 0, 0.4634], ["Fe", "1b", 0, 0.5, 0.5303], ["Ir", "1d", 0.5, 0.5, 0.9869], ["N", "1a", 0, 0, 0.5047]], "relaxed_in": "r²SCAN", "starting_structure": "a calculated one from the Alexandria database"}, "values": {"log_moment_slope_with_log_volume": 1.27, "hydrostatic_bulk_modulus_GPa": 190}, "ground_state": {"method": "r²SCAN", "program": "dft", "energy_above_hull_meV_per_atom": 182, "magnetic_order": "antiferromagnetic", "kind_of_order_is_decided_in_this_method": false}, "notes_on_the_results": {"notes": ["With 2% less and more volume (steps of 0.02 in ln V), and the shape and atoms relaxed, in the same magnetic order, the pressure changes by +3.95 and −3.63 GPa, which is a bulk modulus of 190 GPa. Each 1% of volume changes a by 0.30%, b by 0.38% and c by 0.32%.", "The integral of the spin density's size, which is 1.74 μB per atom, changes by −2.62% when squeezed and by +2.48% when stretched, so d ln m/d ln V is 1.27.", "The remaining notes are on the crystal's structure and ground state.", "The crystal's relaxation began in space group P4/mmm with 5 atoms in the primitive cell, and didn't keep that symmetry.", "The magnetic order is undecided, since the runs disagree on how the lowest states rank."]}, "run_times": {"this_property": ["r²SCAN relaxation in a fixed cell, 6 runs (10 atoms, 800 k-points, spin-polarised): from 16 s (1 step) to 64 s (5 steps) on 16 vCPUs (Intel Xeon), summing to 3.9 min."]}}